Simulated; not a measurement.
{"formula": "K3PaSn2S6", "space_group": "C2/m", "property": "point defect", "of": {"defect": "K on Sn's site"}, "method": {"name": "r²SCAN+rVV10 supercell at one k-point, searched from several starting structures in PBEsol, corrected for its size, and set against HSE06's band edges", "program": "VASP 6.6.1, with our DFT code for the band edges and the permittivity, and pydefect 0.10.1 for the correction"}, "notes": ["Charges from +1 to −1 were calculated, in a supercell of 48 atoms whose images lie 11.2 Å apart. There, at one mean-value k-point, away from Γ, VASP relaxed ten defect structures with PBEsol, and then, with r²SCAN+rVV10, the best at each charge that the defect held. A relaxation stops, often at its first step in the second functional, once it is predicted to gain under 4 meV more in the first or 8 meV in the second, and that gain is counted. One that runs out of steps may have up to 50 meV left. The size correction (after Kumagai and Oba) uses a static permittivity of 7 to 42 by axis.", "Only the nearest neighbours are listed, so longer bonds may be left out.", "The remaining notes are on the crystal's structure and ground state.", "Few compounds of Pa have been made, so a missing competing phase is likelier than usual.", "The gap in r²SCAN+rVV10 is typically 20 to 30% too narrow, by our tests.", "With spin–orbit coupling a gap in r²SCAN+rVV10 is usually too narrow, so it needn't be nearer the real one than the gap without."], "caution": "Some of these results are doubtful; see the notes after them.", "values": {"host_band_gap_eV": 2.06, "stable_charges": [0, -1], "transition_levels": [{"charges": "0/-1", "above_valence_band_eV": 0.02, "below_conduction_band_eV": 2.04, "kind": "shallow acceptor"}], "formation_energy_with_fermi_level_at_valence_band_top_eV": {"0": 0.74, "-1": 0.77}, "formation_energy_with_fermi_level_in_mid_gap_eV": -0.27, "growth_for_these_energies": {"favours_the_defect": "most", "chemical_potentials_from_elements_at_0_K_eV": {"K": -1.94, "Sn": -0.22}, "in_equilibrium_with": ["solid K₃PaS₄ (structure by analogy)", "solid K₂SnS₃ from the Materials Project"]}, "opposite_growth": {"chemical_potentials_from_elements_at_0_K_eV": {"K": -1.97, "Sn": 0.0}, "in_equilibrium_with": ["elemental Sn", "solid SnS from the Materials Project", "solid KPa₂S₅ (structure by analogy)"], "adds_to_formation_energy_eV": 0.25}}, "structure": {"cell": {"a": 7.24, "b": 12.52, "c": 7.479, "beta": 108.74}, "sites": [["K", "2a", 0, 0, 0], ["K", "4g", 0, 0.3246, 0], ["Pa", "2d", 0, 0.5, 0.5], ["Sn", "4h", 0, 0.1653, 0.5], ["S", "4i", 0.2609, 0, 0.7071], ["S", "8j", 0.2228, 0.3454, 0.7049]], "relaxed_in": "r²SCAN+rVV10", "starting_structure": "a calculated one from the Alexandria database"}, "ground_state": {"method": "r²SCAN+rVV10", "program": "our DFT code", "energy_above_hull_meV_per_atom": 0, "magnetic_order": "none"}, "notes_on_the_results": {"notes": ["Aligned by the mean electrostatic potential, HSE06's valence-band top lies 0.19 eV below r²SCAN+rVV10's, and its conduction-band bottom 0.59 eV above r²SCAN+rVV10's, whose gap is 1.28 eV with the supercell's settings. These values leave out spin–orbit coupling, which narrows the ground state's gap by 0.16 eV. Unless it is said below, a deep level stays put while those edges move, so its depth changes by that edge's shift.", "The level (0/−1) is shallow: no deeper state of its hole was found by a search that began in PBEsol, and a hydrogen-like model with a calculated band mass of 0.9 free-electron masses binds it by roughly 0.023 eV.", "At a charge of −1, it has 6 S at 3.05 Å, where Sn had 6 S at 2.90 Å.", "Much of the conduction-band bottom lies on Pa, whose 5f levels r²SCAN+rVV10 misplaces, so the defect's levels are less sure than usual.", "With the Fermi level at the valence-band top, the formation energy is 3.27 eV at a charge of +1. By these runs that charge is never stable, and in a larger cell the defect may not keep it.", "With the Fermi level less than 1.29 eV below the conduction-band bottom its energy is below zero, so it would form until it had pushed the Fermi level back."], "on_the_method": {"known_error": "This sort of defect wasn't checked systematically, but donors' levels deeper than 0.1 eV were 0.4 eV from measured ones on average, and anion vacancies' 0.6 eV; formation energies were 0.5 eV off for Schottky and Frenkel pairs, nearly all in halides, and a like calculation of neutral oxygen vacancies was 0.8 eV off."}}, "run_times": {"this_property": ["Our DFT code, r²SCAN single point, 2 runs (12 atoms): 7 s (30 k-points) and 18 s (5×5×5 k-mesh) on 4 vCPUs (AMD EPYC).", "Our DFT code, r²SCAN single point with band energies, 2 runs (12 atoms, 30 k-points): 7 s (bands at 56 k-points) and 9 s (bands at 77 k-points) on 16 vCPUs (AMD EPYC).", "Our DFT code, r²SCAN single point with band energies (12 atoms, 63 k-points, bands at 4 k-points): 15 s on 4 vCPUs (AMD EPYC).", "Our DFT code, HSE06 single point with band energies (12 atoms, 60 k-points, bands at 4 k-points): 3.3 min on 16 vCPUs (Intel Xeon).", "Our DFT code, r²SCAN DFPT Γ-point phonons, permittivity and Born charges with their ground state (12 atoms, 84 k-points, 128-point k-mesh for the field's response in a reduced basis, 1,152-point k-mesh for the sum of the electric susceptibility): 14 min on 16 vCPUs (AMD EPYC).", "pydefect, finite-size charge corrections, 10 runs: 2 to 3 s each on 4 vCPUs (AMD EPYC), summing to 22 s.", "Its runs, timed or not, include those on the perfect crystal, and any on an element, but not those behind its hull of competing phases."]}}